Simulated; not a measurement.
{"material": "amorphous SiO₂/largely crystalline HfO₂ with an oxide layer of 75% Pm and 25% Eu", "family": "dipole layers between amorphous silica and largely crystalline hafnia", "design": {"dopant": "Eu", "codopant": "Pm", "share": 75}, "added_cations_1e14_per_cm2": {"Eu": 1.81, "Pm": 5.44}, "method": "Learned potentials made this structure. NEP89 quenched the two films, and PET-MAD relaxed them, and then, with every mass set to 25 u, melted the middle of the stack at 5000 K, held it at 3200 K for 4.5 ps, cooled it to 1400 K in 9 ps and then to 100 K, and relaxed it. r²SCAN in VASP at 420 eV (PAW, Γ point, dipole correction) then relaxed it for up to 12 steps, towards 0.12 eV/Å. Atoms tagged 0 stayed where the potentials put them, and those tagged 2 moved as one body. A threshold shift is the vacuum step of a blank, which is the same stack with a layer of HfO₂, less this stack's. The learned potential is poor for open 4f shells, so it melted Y in place of Eu, and only the DFT relaxation tells the two apart. There Eu is trivalent, with its 4f electrons held in the core, so their levels are left out of the gap. The learned potential is poor for open 4f shells, so it melted La in place of Pm, and only the DFT relaxation tells the two apart. There Pm is trivalent, with its 4f electrons held in the core, so their levels are left out of the gap. Our DFT code has no PAW file of Eu, Gd or Yb with 4f in the core, so VASP calculated these cells. The undoped ones are our DFT code's.", "check_against_measurements": "This method missed its check: for six elements, differences between mean shifts were 0.32 V off, where 0.25 was allowed and predicting no change gives 0.44. That supports a large change's direction, and not its size. The other quantities are unchecked. No measured shift was compared for Eu. No measured shift was compared for Pm.", "limits": "There is no silicon channel, gate metal or fixed charge, and the layer was put at the interface by hand. The potentials have no explicit long-range electrostatics. PET-MAD's energies favour large dipoles more than r²SCAN's do, so it probably exaggerates differences between layers. The slab's free faces can set its gap. The melt's height is fixed by an assumed volume for each oxide, which the added thickness mostly repeats.", "note": "This is one small glass. Its step scatters from glass to glass by 0.6 to 1.2 V, depending on the layer, so only the mean of many is a prediction. A state's shares are of its weight inside VASP's PAW spheres, and another division would give other shares.", "caution": "Some of these results are doubtful; see the notes after them.", "zero_of_the_shifts": "The blank only adds HfO₂ to HfO₂, which should shift nothing, yet its vacuum step lies 0.26 ± 0.05 V from that of the stack with no layer, for an unknown cause. So the zero of these shifts is unsure by about that much, and those from the blank were mostly more negative than the measured ones.", "threshold_shift_of_all_cells_V": {"mean": -0.5, "standard_error": 0.063, "cells": 128, "mean_from_the_stack_with_no_layer": -0.236}, "r2SCAN": {"vacuum_step_hafnia_less_silica_eV": -1.902, "slab_gap_eV": 4.197, "highest_filled_state_shares": {"Si": 0.01, "O": 0.93, "Hf": 0.0, "Pm": 0.06, "Eu": 0.0}, "lowest_empty_state_shares": {"Si": 0.0, "O": 0.14, "Hf": 0.86, "Pm": 0.0, "Eu": 0.0}, "threshold_shift_V": -0.5, "largest_force_left_eV_per_angstrom": 0.237, "dopants": {"Eu": {"effective_coordination_number": 6.15, "oxygen_bond_angstrom": 2.339, "share_of_its_oxygens_on_Si": 0.08, "share_of_its_oxygens_on_Hf": 1.0}, "Pm": {"effective_coordination_number": 4.83, "oxygen_bond_angstrom": 2.338, "share_of_its_oxygens_on_Si": 0.88, "share_of_its_oxygens_on_Hf": 0.33}}, "Si_O_Si_bridges": 36, "oxygens_on_one_Si": 24, "O_O_bonds": 0}, "structure_from_the_learned_potentials": {"cell_angstrom": [10.5, 10.5, 29.0], "elements": "Si O O O O O Si Si Si O O Si O O O O Si O Si O O Si Si O O O Si O O Si O O Si Si O Si O Si O O Si Si Si O O O O O Si O O O O O O O O O Si O O O Si O Si O Si O O O Si O Hf Hf Hf O O O O O O O O O O O O Hf Hf Hf O O Hf Hf Hf O Hf Hf O Hf Hf O O O O O Hf O O O Hf Hf O Hf O O O Hf O Hf O O O O O O O O Hf O O O O O O Hf Hf Hf O Hf O O O O Pm Pm O Pm Pm O Eu Pm O O Eu O O O O O Pm O O O", "tags": "11100010111010010101100000010100011110001100100101010010101101101001010122221122211221111112112221212121112211112111221221111222221221212221112211111111111111111111", "positions_angstrom": [[6.575, 3.832, 12.806], [9.131, 5.332, 9.684], [6.742, 9.006, 9.747], [1.648, 9.165, 5.465], [3.771, 7.743, 5.087], [7.476, 1.032, 5.728], [4.573, 0.025, 14.827], [8.667, 5.42, 8.141], [1.652, 4.46, 15.317], [9.131, 9.93, 12.01], [6.034, 3.401, 11.279], [5.131, 8.196, 5.874], [0.556, 8.3, 11.013], [7.151, 5.95, 8.021], [3.136, 3.356, 7.03], [2.897, 3.478, 14.883], [9.757, 3.975, 6.119], [9.662, 1.056, 14.255], [4.71, 3.02, 7.002], [4.04, 0.905, 16.117], [1.962, 4.197, 9.293], [0.182, 9.459, 6.081], [2.316, 7.725, 5.783], [6.136, 0.165, 7.75], [9.752, 8.157, 5.744], [8.655, 4.036, 7.307], [6.038, 0.501, 6.19], [3.661, 5.003, 11.019], [9.465, 2.635, 5.313], [2.654, 3.761, 10.737], [4.958, 1.707, 6.064], [1.26, 6.576, 5.364], [10.224, 6.617, 5.928], [4.077, 6.537, 11.028], [4.916, 5.361, 16.381], [5.254, 2.482, 10.17], [7.637, 5.069, 12.617], [5.891, 5.716, 7.032], [1.317, 1.88, 8.332], [0.708, 3.971, 6.836], [5.757, 10.248, 9.264], [10.164, 0.0, 15.382], [0.189, 0.71, 8.49], [9.818, 6.382, 7.5], [7.939, 7.48, 11.738], [0.458, 9.828, 7.657], [9.933, 0.17, 5.365], [4.215, 9.997, 9.59], [9.016, 1.282, 6.081], [7.478, 2.648, 13.445], [6.062, 6.858, 5.858], [10.493, 0.315, 10.006], [9.345, 1.273, 7.702], [4.539, 5.926, 7.924], [3.397, 7.369, 9.776], [2.402, 7.455, 7.393], [6.846, 7.058, 14.202], [9.585, 5.311, 5.19], [0.055, 9.824, 11.326], [3.665, 2.46, 10.658], [4.741, 8.423, 7.445], [5.668, 6.747, 10.845], [7.938, 6.584, 13.148], [5.104, 2.772, 8.546], [6.558, 8.104, 11.102], [5.697, 9.625, 5.368], [1.774, 3.389, 7.901], [1.503, 3.639, 11.83], [5.662, 4.224, 6.432], [3.542, 7.257, 12.365], [3.788, 7.325, 8.2], [6.081, 1.064, 10.276], [4.277, 4.571, 23.473], [7.777, 9.823, 23.491], [6.027, 1.906, 22.376], [7.777, 0.791, 22.099], [2.527, 7.83, 20.129], [4.439, 2.938, 17.866], [6.028, 8.529, 23.861], [4.278, 3.318, 21.888], [7.781, 8.572, 21.906], [3.887, 0.604, 13.458], [1.909, 7.825, 16.516], [6.025, 5.718, 23.906], [6.024, 0.472, 23.912], [4.249, 7.312, 18.218], [7.95, 1.887, 18.316], [2.467, 6.346, 18.088], [4.429, 8.685, 19.708], [4.727, 3.46, 15.837], [6.022, 7.42, 20.259], [4.277, 0.79, 22.091], [7.758, 3.372, 19.674], [0.918, 3.447, 19.777], [4.276, 9.825, 23.488], [0.776, 0.792, 22.092], [0.777, 4.572, 23.479], [9.835, 0.934, 18.563], [4.279, 8.57, 21.905], [2.55, 9.769, 16.82], [7.775, 4.57, 23.477], [3.777, 10.066, 18.404], [2.527, 0.475, 23.909], [3.854, 9.07, 15.222], [9.982, 8.934, 15.109], [9.684, 4.586, 19.72], [2.528, 7.161, 22.386], [9.523, 3.279, 23.852], [9.361, 9.842, 19.764], [0.555, 2.438, 18.142], [4.262, 3.409, 19.793], [9.299, 6.058, 18.391], [9.53, 8.531, 23.862], [7.71, 8.643, 19.823], [9.602, 2.115, 20.293], [0.65, 6.943, 18.589], [7.778, 6.046, 22.093], [9.526, 1.909, 22.38], [6.217, 9.807, 19.239], [9.528, 7.162, 22.387], [2.529, 5.719, 23.906], [1.272, 0.012, 12.198], [7.799, 7.411, 18.216], [9.427, 7.343, 20.266], [2.555, 2.252, 20.285], [2.528, 3.279, 23.844], [0.772, 3.319, 21.895], [9.528, 0.474, 23.913], [2.527, 1.908, 22.375], [7.776, 3.319, 21.891], [1.922, 4.916, 16.85], [9.527, 5.719, 23.907], [0.778, 6.044, 22.092], [0.997, 9.935, 18.336], [0.777, 8.569, 21.905], [0.591, 8.571, 19.79], [0.777, 9.826, 23.487], [6.028, 7.161, 22.385], [6.026, 3.277, 23.846], [0.237, 7.107, 15.222], [2.599, 4.788, 19.469], [6.395, 2.464, 16.109], [4.278, 6.044, 22.088], [2.527, 8.531, 23.859], [4.627, 6.857, 14.498], [8.606, 2.837, 15.734], [5.929, 2.096, 20.132], [10.457, 6.131, 11.214], [3.379, 9.603, 11.628], [1.272, 0.297, 15.6], [5.72, 1.069, 17.881], [1.517, 1.885, 13.575], [5.94, 4.599, 19.784], [0.338, 3.571, 15.002], [6.071, 6.014, 18.196], [5.792, 9.078, 12.139], [9.742, 6.024, 16.437], [9.538, 6.59, 13.533], [9.288, 0.508, 16.657], [7.845, 4.624, 17.974], [7.373, 0.358, 12.914], [6.164, 10.381, 14.835], [1.676, 5.868, 14.456], [5.407, 4.248, 13.877]]}, "structure_after_r2SCAN": {"cell_angstrom": [10.5, 10.5, 29.0], "elements": "Si O O O O O Si Si Si O O Si O O O O Si O Si O O Si Si O O O Si O O Si O O Si Si O Si O Si O O Si Si Si O O O O O Si O O O O O O O O O Si O O O Si O Si O Si O O O Si O Hf Hf Hf O O O O O O O O O O O O Hf Hf Hf O O Hf Hf Hf O Hf Hf O Hf Hf O O O O O Hf O O O Hf Hf O Hf O O O Hf O Hf O O O O O O O O Hf O O O O O O Hf Hf Hf O Hf O O O O Pm Pm O Pm Pm O Eu Pm O O Eu O O O O O Pm O O O", "tags": "11100010111010010101100000010100011110001100100101010010101101101001010122221122211221111112112221212121112211112111221221111222221221212221112211111111111111111111", "positions_angstrom": [[6.393, 3.952, 12.64], [9.126, 5.321, 9.686], [6.539, 9.012, 9.728], [1.648, 9.165, 5.465], [3.771, 7.743, 5.087], [7.476, 1.032, 5.728], [4.491, 0.305, 14.418], [8.667, 5.42, 8.141], [1.316, 4.536, 14.765], [8.939, 9.911, 11.802], [5.907, 3.565, 11.109], [5.131, 8.196, 5.874], [0.434, 8.217, 10.977], [7.151, 5.95, 8.021], [3.136, 3.356, 7.03], [2.581, 3.532, 14.464], [9.757, 3.975, 6.119], [9.45, 1.138, 13.846], [4.71, 3.02, 7.002], [3.848, 1.213, 15.641], [1.94, 4.278, 9.23], [0.182, 9.459, 6.081], [2.316, 7.725, 5.783], [6.136, 0.165, 7.75], [9.752, 8.157, 5.744], [8.655, 4.036, 7.307], [6.038, 0.501, 6.19], [3.399, 5.107, 11.11], [9.465, 2.635, 5.313], [2.528, 3.817, 10.686], [4.958, 1.707, 6.064], [1.26, 6.576, 5.364], [10.224, 6.617, 5.928], [3.897, 6.605, 11.05], [4.305, 5.61, 16.059], [5.146, 2.522, 10.139], [7.516, 5.129, 12.58], [5.891, 5.716, 7.032], [1.317, 1.88, 8.332], [0.708, 3.971, 6.836], [5.627, 10.292, 9.232], [9.997, 0.101, 14.977], [0.189, 0.71, 8.49], [9.818, 6.382, 7.5], [7.734, 7.553, 11.685], [0.458, 9.828, 7.657], [9.933, 0.17, 5.365], [4.069, 10.139, 9.513], [9.016, 1.282, 6.081], [7.228, 2.681, 13.199], [6.062, 6.858, 5.858], [10.532, 0.302, 10.003], [9.345, 1.273, 7.702], [4.539, 5.926, 7.924], [3.355, 7.45, 9.758], [2.402, 7.455, 7.393], [6.718, 7.103, 14.184], [9.585, 5.311, 5.19], [-0.075, 9.738, 11.272], [3.556, 2.54, 10.607], [4.741, 8.423, 7.445], [5.498, 6.739, 10.934], [7.778, 6.664, 13.068], [5.104, 2.772, 8.546], [6.356, 8.136, 11.088], [5.697, 9.625, 5.368], [1.774, 3.389, 7.901], [1.289, 3.617, 11.664], [5.662, 4.224, 6.432], [3.36, 7.422, 12.329], [3.788, 7.325, 8.2], [5.985, 1.093, 10.31], [4.149, 4.855, 22.981], [7.649, 10.108, 22.999], [5.898, 2.191, 21.884], [7.649, 1.076, 21.607], [2.421, 8.118, 19.734], [4.175, 3.135, 17.444], [5.9, 8.813, 23.368], [4.15, 3.602, 21.396], [7.652, 8.857, 21.414], [3.767, 0.761, 13.033], [1.897, 8.004, 15.965], [5.896, 6.003, 23.414], [5.895, 0.757, 23.42], [4.096, 7.613, 17.745], [7.885, 2.146, 17.8], [2.415, 6.481, 17.428], [4.303, 8.931, 19.239], [4.4, 3.648, 15.444], [5.901, 7.67, 19.779], [4.149, 1.075, 21.599], [7.653, 3.606, 19.179], [0.818, 3.685, 19.276], [4.148, 10.11, 22.996], [0.648, 1.076, 21.6], [0.648, 4.857, 22.986], [9.726, 1.15, 18.121], [4.151, 8.855, 21.412], [2.448, 9.996, 16.386], [7.647, 4.855, 22.984], [3.662, 10.32, 17.943], [2.398, 0.759, 23.417], [3.875, 9.324, 14.879], [9.871, 9.036, 14.746], [9.613, 4.811, 19.257], [2.4, 7.445, 21.893], [9.395, 3.563, 23.359], [9.269, 10.05, 19.276], [0.49, 2.6, 17.697], [4.124, 3.678, 19.322], [9.211, 6.304, 17.967], [9.402, 8.816, 23.37], [7.601, 8.892, 19.341], [9.456, 2.347, 19.81], [0.624, 7.138, 18.096], [7.649, 6.331, 21.601], [9.398, 2.194, 21.888], [6.1, 10.03, 18.794], [9.4, 7.446, 21.894], [2.4, 6.004, 23.414], [1.132, -0.118, 12.214], [7.716, 7.664, 17.765], [9.334, 7.576, 19.788], [2.432, 2.518, 19.834], [2.4, 3.564, 23.352], [0.644, 3.603, 21.402], [9.4, 0.759, 23.421], [2.399, 2.192, 21.882], [7.648, 3.604, 21.399], [1.512, 5.186, 16.247], [9.398, 6.004, 23.414], [0.65, 6.328, 21.6], [0.905, 10.106, 17.845], [0.649, 8.854, 21.412], [0.518, 8.754, 19.291], [0.649, 10.11, 22.995], [5.899, 7.446, 21.892], [5.897, 3.561, 23.353], [0.175, 7.242, 14.861], [2.479, 5.002, 18.885], [6.163, 2.874, 15.767], [4.15, 6.328, 21.595], [2.399, 8.816, 23.366], [4.521, 7.171, 14.291], [8.38, 2.794, 15.297], [5.829, 2.37, 19.648], [10.38, 6.072, 11.291], [3.195, 9.64, 11.488], [1.102, 0.46, 15.19], [5.582, 1.312, 17.426], [1.274, 1.917, 13.264], [5.787, 4.85, 19.29], [0.013, 3.601, 14.55], [5.946, 6.266, 17.672], [5.584, 9.134, 12.114], [9.56, 6.287, 16.042], [9.381, 6.697, 13.324], [9.134, 0.646, 16.251], [7.754, 4.882, 17.586], [7.216, 0.474, 12.527], [6.096, 10.801, 14.521], [1.303, 5.872, 13.801], [5.174, 4.42, 13.622]]}, "notes_on_the_results": {"known_limit": "Where our DFT code holds a lanthanide's 4f shell in the core, it uses pslibrary's PAW files with an added f projector. That projector was set by agreement with VASP, so a repeat in VASP isn't wholly independent. "}, "run_times": ["melt and quench of 2 cells with the learned potential PET-MAD, 64 runs (164 atoms): 1,916 to 7,999 s each on 4 vCPUs (AMD EPYC, Intel Xeon).", "r²SCAN relaxation in VASP, 128 runs (164 atoms): 861 to 7,116 s each on 16 vCPUs (AMD EPYC, Intel Xeon).", "HSE06 single point in VASP, 4 runs (164 atoms): 1,146 to 2,007 s each on 16 vCPUs (AMD EPYC)."]}